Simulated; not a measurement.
{"formula": "Ba2Fe2N3", "space_group": "Cmce", "property": "surface energy and work function", "of": {"face": "(1 0 0)", "termination": "half a plane of Ba, with Fe2N3 at 2.13 Å beneath it as cut"}, "method": {"name": "r²SCAN on a slab", "program": "dft", "known_error": "In our r²SCAN tests on four faces of Fe and Ni, work functions were 0.25 to 1.0 eV too low, and Fe's mean surface energy matched measurement; other magnets' are untested."}, "notes": ["The slab was started in the crystal's magnetic order, and no other was tried at the face.", "The surface stress is rough: in our test on one face of a metal, it went from 0.8 to 1.9 N/m with the mesh and the thickness.", "The moments are sizes, for each element's outermost atoms, however deep those lie. Each is within a sphere whose radius is about 0.4 of its atom's shortest bond, so a change in that bond at the face changes the value by that alone.", "The cut leaves half of one plane on each side, and a face that ends in a whole plane can have very different values.", "The cut breaks 20.0 Ba–N (2.85 to 2.99 Å) bonds per nm², for the two new faces together.", "The slab is bare and stoichiometric. A learned potential (PET-OMat) chose its cut and starting positions, from which r²SCAN relaxed it. A reconstruction may have been missed, and no other thickness was tried.", "The remaining notes are on the crystal's structure and ground state.", "r²SCAN can give a metal moments that are too large, or that the real one lacks, and can choose the wrong order.", "r²SCAN puts the magnetic metals Cr, Fe and Co too low in energy beside many of their compounds, so this crystal's energy above the hull may be too high."], "caution": "Some of these results are doubtful; see the notes after them.", "values": {"surface_energy_J_per_m2": 0.49, "work_function_eV": 1.74, "tensile_surface_stress_averaged_over_directions_N_per_m": 0.1, "outer_atoms_move_out_from_slab_middle_A": {"Ba": -0.83}, "moment_within_spheres_of_topmost_atoms_μB": {"Fe": {"least": 1.46, "greatest": 2.48}}, "their_moment_within_spheres_in_the_crystal_μB": {"Fe": 2.17}}, "structure": {"cell": {"a": 8.535, "b": 10.407, "c": 5.754}, "sites": [["Ba", "8e", 0.25, 0.1175, 0.25], ["Fe", "8f", 0, 0.1526, 0.8394], ["N", "4a", 0, 0, 0], ["N", "8f", 0, 0.2151, 0.5476]], "relaxed_in": "r²SCAN", "starting_structure": "a calculated one from the Alexandria database", "slab": {"atoms": 56, "thickness_A": 17.1, "surface_cell": {"a": 5.75, "b": 10.41, "gamma": 90.0}}}, "ground_state": {"method": "r²SCAN", "program": "dft", "energy_above_hull_meV_per_atom": 3, "magnetic_order": "antiferromagnetic"}, "notes_on_the_results": {"notes": ["Relaxing moves Ba atoms by up to 1.8 Å, so the values are of a face that has rearranged, and may no longer end as it was cut.", "The remaining notes are on the crystal's structure and ground state.", "The crystal's relaxation moved far from the starting structure.", "The crystal's relaxation began in space group P2_1/c with 14 atoms in the primitive cell, and ended within 0.03 Å of the higher symmetry of space group Cmce.", "Without a U, r²SCAN may turn an insulating nitride with moments into a metal: in our tests HSE06 opened a gap of over 0.3 eV in 12 of 40 such metals."]}, "run_times": {"this_property": ["The learned potential PET-OMat, first guess at the structure, which DFT may not use (28 atoms): 12 s on 4 vCPUs (AMD EPYC).", "The learned potential PET-OMat, screening and relaxations of candidate slabs, 4 runs: from 1.7 min (at most 96 atoms, 1 face) to 8.9 min (at most 146 atoms, 6 faces) on 16 vCPUs (AMD EPYC), summing to 17 min.", "r²SCAN relaxation in a fixed cell, 5 runs (56 atoms, spin-polarised, cell with vacuum): from 6.3 min (21 k-points, 8 steps) to 18 min (35 k-points, 9 steps) on 16 vCPUs (Intel Xeon), summing to 49 min.", "r²SCAN single point, 8 runs (spin-polarised): from 97 s (28 atoms, 490 k-points) to 37 min (56 atoms, 70 k-points, cell with vacuum) on 16 vCPUs (Intel Xeon), summing to 73 min.", "Together these used 37 vCPU-hours.", "These runs were for 5 cuts of its faces together."]}}